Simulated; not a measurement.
{"formula": "La2Mo2O9", "space_group": "P1", "property": "Seebeck coefficient against doping and temperature", "of": {"carriers": "electrons"}, "method": {"name": "Boltzmann equation at a constant relaxation time, on HSE06's bands with spin–orbit coupling, as our own script fitted them to its levels and r²SCAN's", "program": "The DFT code and BoltzTraP2 26.3.1", "known_error": "In our only tests with gaps over 1 eV in r²SCAN, on three oxides and TiCoSb, whose gaps reach 2.2 eV, it fell short of all 14 measured coefficients, typically by a third."}, "notes": ["BoltzTraP2 interpolated the bands from 129 k-points that symmetry leaves distinct, and misses further points near the edges by about 2 meV.", "Each mass is that of one parabolic band with as many electrons and the same conductivity or Seebeck coefficient.", "The values without an axis are for grains of all orientations side by side. In so low a symmetry the axes are the conductivity's principal ones, which are found anew at each doping and temperature.", "While one sign of carrier conducts, the coefficient depends on how the relaxation time changes with energy, and not on its length. The second set of values has scattering in proportion to the density of states, which in doped crystals missed measurements by more, nearly always falling short, and sometimes had the wrong sign.", "Doping only moves the Fermi level in the static crystal's bands, which is crude at 10²¹ per cm³. Phonon drag and polarons are left out, and whether the crystal can be so doped or so heated isn't calculated.", "The remaining notes are on the crystal's structure and ground state.", "In a wide-gap oxide of Ti, V, Nb, Ta, Mo or W, the gap in r²SCAN is typically 0 to 15% below the measured edge of absorption, by our tests."], "caution": "Some of these results are doubtful; see the notes after them.", "values": {"net_doping_per_cm3": [1e+18, 1e+19, 1e+20, 1e+21], "seebeck_coefficient_microvolt_per_K": {"300 K": [-696, -498, -300, -99], "600 K": [-748, -550, -351, -150], "900 K": [-791, -592, -394, -198]}, "seebeck_coefficient_with_scattering_by_density_of_states_microvolt_per_K": {"300 K": [-639, -441, -243, -49], "600 K": [-713, -514, -316, -117], "900 K": [-761, -563, -364, -169]}, "seebeck_coefficient_by_axis_microvolt_per_K": {"best conducting": {"300 K": [-688, -490, -291, -91], "600 K": [-743, -545, -346, -146], "900 K": [-790, -592, -393, -199]}, "second": {"300 K": [-695, -496, -298, -100], "600 K": [-748, -550, -351, -151], "900 K": [-788, -590, -391, -194]}, "third": {"300 K": [-723, -524, -325, -114], "600 K": [-758, -560, -361, -158], "900 K": [-797, -599, -400, -203]}}, "conductivity_over_relaxation_time_1e18_per_ohm_m_s": {"300 K": [0.0019, 0.019, 0.18, 1.3], "600 K": [0.00085, 0.0085, 0.083, 0.68], "900 K": [0.00055, 0.0055, 0.054, 0.47]}, "conductivity_over_relaxation_time_by_axis_1e18_per_ohm_m_s": {"best conducting": {"300 K": [0.0027, 0.026, 0.25, 1.7], "600 K": [0.0011, 0.011, 0.11, 0.88], "900 K": [0.00072, 0.0072, 0.071, 0.61]}, "second": {"300 K": [0.0021, 0.021, 0.2, 1.4], "600 K": [0.00092, 0.0092, 0.09, 0.73], "900 K": [0.00059, 0.0059, 0.058, 0.51]}, "third": {"300 K": [0.001, 0.0099, 0.097, 0.77], "600 K": [0.00051, 0.0051, 0.05, 0.42], "900 K": [0.00034, 0.0034, 0.034, 0.3]}}, "fermi_level_above_the_conduction_band_bottom_eV": {"300 K": [-0.17, -0.11, -0.05, 0.02], "600 K": [-0.39, -0.27, -0.15, -0.02], "900 K": [-0.62, -0.44, -0.26, -0.07]}, "conductivity_mass_in_electron_masses": {"300 K": [15, 15, 15, 22], "600 K": [33, 33, 34, 42], "900 K": [51, 51, 52, 59]}, "seebeck_mass_in_electron_masses": {"300 K": [4.8, 4.8, 4.7, 3.6], "600 K": [3.6, 3.6, 3.5, 3.1], "900 K": [3.3, 3.3, 3.3, 3.1]}, "highest_power_factor_over_relaxation_time_1e10_W_per_m_K2_s": {"300 K": 2.1, "600 K": 1.7, "900 K": 1.9}, "doping_at_that_power_factor_per_cm3": {"300 K": 3e+20, "600 K": 6e+20, "900 K": 1e+21}, "seebeck_coefficient_at_that_power_factor_microvolt_per_K": {"300 K": -198, "600 K": -201, "900 K": -198}, "gap_of_these_bands_eV": 4.46}, "structure": {"cell": {"a": 7.177, "b": 7.218, "c": 7.234, "alpha": 92.16, "beta": 91.44, "gamma": 90.25}, "sites": [["La", "1a", 0, 0, 0], ["La", "1a", 0.1788, 0.3116, 0.5004], ["La", "1a", 0.5089, 0.7889, 0.7454], ["La", "1a", 0.7367, 0.5184, 0.1749], ["Mo", "1a", 0.1838, 0.4555, 0.9768], ["Mo", "1a", 0.54, 0.9807, 0.1941], ["Mo", "1a", 0.6447, 0.3268, 0.638], ["Mo", "1a", 0.986, 0.8391, 0.5221], ["O", "1a", 0.0073, 0.9789, 0.3311], ["O", "1a", 0.0354, 0.6508, 0.0186], ["O", "1a", 0.057, 0.3222, 0.1623], ["O", "1a", 0.1034, 0.249, 0.8216], ["O", "1a", 0.1936, 0.8891, 0.6456], ["O", "1a", 0.2786, 0.5353, 0.7508], ["O", "1a", 0.3507, 0.9228, 0.0248], ["O", "1a", 0.3937, 0.1151, 0.3419], ["O", "1a", 0.3989, 0.4774, 0.0993], ["O", "1a", 0.5012, 0.1459, 0.7082], ["O", "1a", 0.5233, 0.4684, 0.4791], ["O", "1a", 0.6243, 0.8214, 0.3707], ["O", "1a", 0.6901, 0.8085, 0.0246], ["O", "1a", 0.6962, 0.1609, 0.1262], ["O", "1a", 0.7061, 0.4787, 0.8285], ["O", "1a", 0.8261, 0.9038, 0.697], ["O", "1a", 0.8424, 0.2508, 0.5217], ["O", "1a", 0.974, 0.6017, 0.4476]], "relaxed_in": "r²SCAN", "starting_structure": "a calculated one from the Alexandria database"}, "ground_state": {"method": "r²SCAN", "program": "dft", "energy_above_hull_meV_per_atom": 22, "magnetic_order": "none"}, "notes_on_the_results": {"notes": ["The electrons are so heavy that they may hop rather than move in bands, which the calculation assumes.", "The bands are r²SCAN's, corrected by a fit to HSE06's own levels at 37 k-points. Near the edges the fit misses a point that is left out of it by about 3 meV, on average.", "The bands have a gap of 4.46 eV, against a gap of 3.41 eV in r²SCAN with spin–orbit coupling. HSE06 places f bands only roughly, so these results would be unreliable if the narrow f bands of La lay near a band edge, which this calculation doesn't tell.", "Within 0.3 eV of their bottom, the conduction bands have minima at the zone-boundary point k = (0.5, 0.5, −0.5) (one valley), at the zone-boundary point k = (0, 0.5, 0) (one valley, 0.16 eV higher), at Γ (one valley, in one spin–orbit branch, 0.17 eV higher) and at Γ (one valley, 0.23 eV higher). Here k is in the reciprocal axes of the conventional cell. Valleys with a barrier of under 15 meV between them count as one. Where the coupling parts the spins, a valley that is named for a point may lie beside it.", "The highest power factor is sought among the dopings of 10¹⁷ to 10²¹ per cm³ that give the coefficient the carriers' own sign, and leave the Fermi level within 0.5 eV of the gap. At 900 K it is still rising at one of those limits.", "The remaining notes are on the crystal's structure and ground state.", "Another structure of this formula, one built by analogy in space group P-1, lies 22 meV per atom below the crystal."]}, "run_times": {"this_property": ["r²SCAN+SOC single point with band energies, 5 runs (26 atoms, 36 k-points): from 27 s (bands at 11 k-points) to 61 s (bands at 7 k-points) on 16 vCPUs, summing to 4.3 min.", "Gaussian-process model of a hybrid's correction to the bands, 3 runs: 1 to 2 s each on 4 vCPUs (AMD EPYC), summing to 4 s.", "HSE06+SOC single point with band energies, 4 runs (26 atoms, 12 k-points, light settings): from 2.1 min (bands at 6 k-points) to 4.5 min (bands at 9 k-points) on 32 vCPUs (Intel Xeon), summing to 15 min.", "BoltzTraP2, band interpolation and Boltzmann transport (26 atoms, 46 bands, 129 irreducible k-points): 6 s on 4 vCPUs (AMD EPYC).", "BoltzTraP2, band interpolation and search for valleys (26 atoms, 46 bands, 129 irreducible k-points): 2 s on 4 vCPUs (AMD EPYC).", "Together these used 8.9 vCPU-hours."]}}